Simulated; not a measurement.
{"formula": "BaAu4SnSb2", "space_group": "P4/mmm", "property": "plasma frequency and Fermi velocity", "method": {"name": "r²SCAN+rVV10", "program": "The DFT code and BoltzTraP2 26.3.1", "known_error": "In our tests on 28 metals, its plasma frequencies missed the measured ones by 13% in the median and were mostly too high, most of all in the magnets Fe and FeSn, at 1.7 and 2.6 times the measured."}, "notes": ["BoltzTraP2 interpolated the bands from 660 irreducible k-points. The sums over the Fermi surface are at 300 K, without spin–orbit coupling. The plasma frequency is Drude's, unscreened. All electrons are taken to have one mean free path λ, which isn't calculated. Correlations that make electrons heavier are left out."], "values": {"plasma_frequency_eV": 4.43, "rms_fermi_velocity_1e5_m_per_s": 7.49, "resistivity_times_mean_free_path_1e-16_ohm_m2": 19.7, "lowest_plasma_frequency_eV": 3.54, "highest_plasma_frequency_eV": 4.81, "resistivity_times_mean_free_path_along_best_axis_1e-16_ohm_m2": 17.2, "resistivity_times_mean_free_path_along_worst_axis_1e-16_ohm_m2": 28.0}, "structure": {"cell": {"a": 4.917, "c": 8.265}, "sites": [["Ba", "1a", 0, 0, 0], ["Au", "4i", 0, 0.5, 0.3264], ["Sn", "1b", 0, 0, 0.5], ["Sb", "2h", 0.5, 0.5, 0.1763]], "relaxed_in": "r²SCAN+rVV10", "starting_structure": "a calculated one from the Alexandria database"}, "ground_state": {"method": "r²SCAN+rVV10", "program": "dft", "energy_above_hull_meV_per_atom": 69, "magnetic_order": "none"}, "notes_on_the_results": {"notes": ["The plasma frequency is 4.81 eV in the ab plane and 3.54 along c, with a root mean square of 4.43. On their own k-mesh, these sums have 0.33 states per eV and atom at the Fermi level.", "The resistivity times λ is 17.2 × 10⁻¹⁶ Ω m² in the ab plane and 28.0 along c, with a harmonic mean of 19.7."]}, "run_times": {"this_property": ["r²SCAN+rVV10 single point with band energies (8 atoms, 216 k-points, bands at 50 k-points): 19 s on 4 vCPUs (AMD EPYC).", "r²SCAN+rVV10 single point with band energies, 6 runs (8 atoms, 216 k-points): from 10 s (bands at 108 k-points) to 22 s (bands at 320 k-points) on 16 vCPUs (AMD EPYC), summing to 1.8 min.", "BoltzTraP2, band interpolation and Boltzmann transport, 4 runs (8 atoms, 4 bands): from 7 s (50 irreducible k-points) to 9 s (660 irreducible k-points) on 4 vCPUs (AMD EPYC), summing to 32 s.", "Together these used 31 vCPU-minutes."]}}